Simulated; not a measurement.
{"property": "adsorption energy", "adsorbate": "GaEt3", "adsorbate_name": "triethylgallium", "adsorbate_formula": "C6H15Ga", "surface": "amorphous SiO₂ with 4.1 OH per nm²", "series": ["Adsorption of compounds of Ga on amorphous SiO₂ with 4.1 OH per nm², changing the ligands", "Adsorption of GaEt3 on hydroxylated amorphous oxides, changing the oxide", "Adsorption of GaEt3 on hydroxylated SiO₂, changing its form and face", "Adsorption of GaEt3 on the metals, nitrides and oxides that meet in selective deposition, changing the surface", "Adsorption of GaEt3 on amorphous SiO₂, changing how the surface is ended"], "definition": "The energy of the slab with one adsorbate, less those of the relaxed clean slab and the free adsorbate, so that a negative one means binding. It has no zero-point, thermal or spin–orbit term.", "method": "Plane-wave PAW DFT, with a dipole correction and Gaussian smearing of 0.01 eV, extrapolated to none. r²SCAN+rVV10 relaxed the slabs at a cutoff of 570 eV with the Γ point. rev-vdW-DF2, RPBE-D3, HSE06-D3 and ωB97M-V are self-consistent single points on those structures, at 510 eV (570 for ωB97M-V). D3 is the dftd3 library's, with zero damping for RPBE and Becke–Johnson damping for HSE06. The free adsorbate is in a box, at Γ, relaxed from a conformer that the learned potential OrbMol chose. The DFT code's cutoffs are the middle of a smooth edge, and its single points have its search for lower electronic states. The slab's runs have no spin, and that with the adsorbate was tested for a magnetic state.", "slab": "The slab was cut from a glass that the learned potential PET-MAD-S 1.6 quenched from the melt, and that r²SCAN+rVV10 relaxed to zero stress. Its lower part is held, and the cut bonds there are capped with H or OH. That potential chose which silanols to condense, and annealed the top, and r²SCAN+rVV10 then chose among several forms. Its cell has 60 O, 29 Si and 12 H, and one adsorbate on one side, which is 0.69 per nm².", "search": "The learned potential PET-MAD with D3 and another learned potential proposed poses from 240 starts and 48 further moves. DFT took a few steps in 10 trials, and went on to relax 4. The search was for the whole molecule, and didn't look for its reactions, whose products may lie much lower. Starts were put in contact, so a barrier may lie between the gas and a structure here.", "known_errors": "Against 14 measured energies of small molecules on hydroxylated silica, r²SCAN+rVV10 failed our check. It missed them by 0.51 eV on average (95% of their mean), mostly binding too strongly, and changes between like cases by 0.30 eV (326%). The other methods' errors in the energies were 83% in rev-vdW-DF2, 78% in RPBE-D3, 101% in HSE06-D3 and 93% in ωB97M-V. All but one of those cases set a powder against the best site of a small patch of glass, which has deep hollows and strained Si. They leave out additions across a Si–O bond, by a rule made after the first results. On quartz, the one crystal, r²SCAN+rVV10's error was 5%. None of those adsorbates had Ga. In 76 adsorptions of molecules on silicon and, less often, its oxide and nitride, mostly weak ones, the mean differences from our values corrected to CCSD(T) were 8% (0.05 eV) for r²SCAN+rVV10, 10% for rev-vdW-DF2, 12% for ωB97M-V, 15% for RPBE-D3 and 17% for HSE06-D3. In 70 random cases, two searches that were at least as thorough as this one differed by over 0.05 eV in five (by up to 1.2 eV, or about 50%), and in a sixth only one of them found a minimum with the molecule whole. So a lower structure is missed in a few per cent or more. In 25 cases, 1.3 to 2 times the area moved the energy by 0.02 eV on average (1%), and 0.19 at most. In 27 cases on nine crystalline faces, a slab half as thick again moved it by 0.01 eV on average (1%) and 0.08 at most, but on rutile TiO₂(110) the thickness moved it by up to 0.3 eV (12%). ", "notes": ["This is one patch of 1.5 nm² of one glass, whose sites differ from each other and from other patches'. It has strained small rings, and hollows about 5 Å deep.", "The energies here count from a higher, metastable form."], "adsorption_energy_eV": {"r²SCAN+rVV10": -0.94, "rev-vdW-DF2": -0.79, "RPBE-D3": -0.79, "HSE06-D3": -0.96, "ωB97M-V": -0.98}, "agreement": "The 5 functionals agree on the sign. They span 0.19 eV, or 20% of r²SCAN+rVV10's value.", "log10_of_the_desorption_rate_per_s": {"about": "Only an estimate, which takes the binding energy for the barrier. Its prefactor of 1e16 per second is assumed, and could be off by two or three powers of ten. Each 0.1 eV of error in the energy is about another, and r²SCAN+rVV10 mostly binds too strongly, so the true rate is probably higher, and may lie outside the range. A reaction may come first.", "150 °C": {"r²SCAN+rVV10": 5, "range_over_the_functionals": [4, 7]}, "300 °C": {"r²SCAN+rVV10": 8, "range_over_the_functionals": [7, 9]}}, "in_r²SCAN+rVV10": {"geometry": {"about": "A bond here is a distance within 0.4 Å of the sum of two covalent radii, or 0.3 Å with H, and a partial one within about 0.7 Å.", "binding": "Its Ga is near enough to the surface's O for a long or partial bond.", "bonds_to_the_surface": {"adsorbate Ga (which had bonds to 3 C) to surface O (which had bonds to 1 H and 1 Si)": {"ang": [2.35], "bond_index_ICOBI": [0.23]}}, "height_of_its_lowest_C_over_the_outermost_O_ang": -1.3, "its_most_changed_bonds_free_and_adsorbed_ang": {"Ga–C": [[1.971, 1.999], [1.971, 1.981], [1.971, 1.968]]}, "angles_free_and_adsorbed_deg": {"at its bonded Ga": [[119.9, 120.0, 120.0], [111.1, 121.2, 122.7]]}, "largest_move_in_the_slab_but_for_H_ang": {"O": 0.41}, "shortest_distance_to_its_periodic_images_ang": 6.95}, "parts_of_the_energy_eV": {"straining_the_slab": 0.15, "straining_the_adsorbate": 0.14, "joining_the_two_in_those_shapes": -1.23}, "rVV10's_term_within_the_whole_eV": -0.51, "bader_charges_e": {"net_on_the_adsorbate's_atoms": -0.01, "at_its_closest_bonds_before_and_after": {"adsorbate Ga (which had bonds to 3 C)": [1.26, 1.33], "surface O (which had bonds to 1 H and 1 Si)": [-1.49, -1.49]}}, "dipole_of_the_free_adsorbate_debye": 0.01, "shift_of_the_vacuum_level_on_adsorption_eV": 0.38, "other_relaxed_structures": [{"binding": "Its Ga is bonded to 1 O of the surface.", "closest_bonds": ["adsorbate Ga (which had bonds to 3 C) to surface O (which had bonds to 1 H and 1 Si), 2.21 Å"], "energy_from_the_same_zero_eV": -0.88}], "structure": {"about": "In Å, from the slab's nearest atom, with z along the outward normal.", "cell_ang": [[12.048, 0.0, 0.0], [-0.184, 12.041, 0.0], [0.0, 0.0, 32.0]], "adsorbate": ["Ga 4.73 2.41 0.91", "C 2.12 1.90 -0.23", "C 3.56 1.37 -0.33", "H 1.44 1.45 -0.96", "H 1.70 1.72 0.77", "H 2.08 2.98 -0.40", "H 3.91 1.48 -1.36", "H 3.58 0.30 -0.11", "C 6.12 2.63 3.49", "C 5.09 1.78 2.74", "H 5.80 3.67 3.57", "H 6.30 2.26 4.50", "H 7.08 2.63 2.97", "H 5.41 0.74 2.69", "H 4.14 1.77 3.29", "C 4.71 4.56 -1.10", "C 4.77 4.33 0.41", "H 5.57 4.13 -1.62", "H 3.83 4.10 -1.55", "H 4.68 5.63 -1.36", "H 3.90 4.80 0.89", "H 5.64 4.83 0.84"], "nearest_atoms_of_the_slab": ["H 0.00 0.00 0.00", "O 6.93 2.01 0.20", "H -0.16 3.77 0.04", "O 7.16 6.53 -0.49", "H 7.34 2.91 0.13", "O 1.69 3.71 -3.26", "O 7.06 1.92 -2.42", "O 1.93 1.04 -3.68", "O 6.22 -0.16 -0.98", "O 7.94 5.18 -2.72", "O -0.95 0.11 0.00", "O 4.75 -2.26 -0.95", "O 1.93 6.35 -2.23", "O 8.32 4.18 -0.28", "O 2.94 -1.30 -2.63", "O 6.39 7.12 -3.40", "O 4.12 6.15 -4.32", "Si 8.25 5.56 -1.15", "H 7.08 7.47 -0.73", "O -1.33 1.00 -2.48", "Si 4.94 7.52 -3.98", "O 3.95 8.38 -3.04", "O -0.91 4.36 -0.07", "Si 1.17 5.26 -3.17", "Si 1.29 2.44 -4.23", "Si 7.28 1.04 -1.05", "Si 3.54 -2.65 -1.93", "Si 2.00 -0.59 -3.74"]}}, "orbital_levels_from_the_vacuum_eV": {"about": "A thin slab's edges differ from a thick crystal's, and may be those of either face. An empty level within 1.2 eV of the vacuum is left out.", "r²SCAN+rVV10": {"clean_slab_over_the_whole_zone": {"highest_filled": -8.15, "lowest_empty": -1.94}, "free_adsorbate": {"highest_filled": -5.84}, "with_the_adsorbate_on_the_mesh": {"highest_filled": -5.72, "lowest_empty": -2.31, "shares_of_those_on_the_adsorbate": [0.99, 0.06]}}, "HSE06": {"clean_slab_over_the_whole_zone": {"highest_filled": -9.09, "lowest_empty": -1.75}, "free_adsorbate": {"highest_filled": -6.43}, "with_the_adsorbate_on_the_mesh": {"highest_filled": -6.28, "lowest_empty": -2.08, "shares_of_those_on_the_adsorbate": [0.99, 0.05]}}}, "runs_below": "They are those on the slab with its adsorbate, and any that ran out of memory. The references' had like inputs, and are left out with their warnings. The first steps were stopped after six on purpose, which the DFT code can call a failure.", "run_times": ["relaxations with a learned potential, and not DFT (123 atoms): 82 s on one shared H100.", "search for poses with the learned potential PET-MAD-S 1.6.0 and D3 (123 atoms): 1,559 s on 16 vCPUs (AMD EPYC).", "r²SCAN+rVV10 first steps from several poses in the DFT code, 3 runs (123 atoms): 281 to 570 s each on 8 vCPUs (Intel Xeon).", "r²SCAN+rVV10 relaxation, 4 runs (123 atoms): 51 to 352 s each on 8 vCPUs (AMD EPYC).", "r²SCAN+rVV10 single point, 3 runs (123 atoms): 94 to 270 s each on 8 vCPUs (AMD EPYC, Intel Xeon).", "rev-vdW-DF2 and RPBE single points (123 atoms): 119 s on 8 vCPUs (Intel Xeon).", "HSE06 single point (123 atoms): 13 s on one H200.", "ωB97M-V single point (123 atoms): 29 s on one H200."]}